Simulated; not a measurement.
{"formula": "Sr2Cu2US5", "space_group": "C2/m", "property": "infrared spectrum", "method": {"name": "r²SCAN, from the harmonic vibrations at Γ and the Born charges, with those charges from Berry phases, and with the electronic permittivity in HSE06", "program": "dft", "known_error": "In our tests of r²SCAN on 200 measured infrared and Raman lines of 41 crystals, half of the frequencies were within 1.6% and nine in ten within 7%, soft ones worst, but no intensity was compared with a measurement; none of those tests was on a magnet."}, "notes": ["In our tests HSE06's electronic permittivity was 5% below the measured one in MnO, and 7 to 25% below PBEsol+U's in four oxides.", "By symmetry, the optical modes are 8Ag + 4Bg, seen in Raman spectra alone; and 5Au + 10Bu, seen in infrared spectra alone.", "Only a few kinds of bond are examined in naming a mode's motion, so it may also stretch others.", "The lines are at their harmonic, transverse frequencies. Stability away from Γ wasn't calculated. Intensities are areas, averaged over directions and for a mole of the formula as it's written. A relative one has the largest as 100, and is null where symmetry forbids the line. Brackets give the direction of the field that is absorbed. Only the main shares of the kinetic energy are given.", "The remaining notes are on the crystal's structure and ground state.", "A partly filled 5f shell has several states in r²SCAN, and a calculation can end in one that is up to 0.1 eV per atom above the lowest, with another gap and another ranking of the magnetic orders.", "The ground state's moments on uranium are the spins alone, without the orbital moments that spin–orbit coupling brings. The real moments on uranium, and their order, may be quite different, or they may vanish.", "r²SCAN puts the filled 5f levels of uranium too high and the empty ones too low, so the real gap may be much wider than r²SCAN's.", "The ground state's two gaps alone don't show whether spin–orbit coupling has inverted the bands.", "With spin–orbit coupling a gap in r²SCAN is usually too narrow, unless the bands are inverted, so it needn't be nearer the real one than the gap without.", "r²SCAN can choose the wrong magnetic order, or give one to a crystal that really has none."], "caution": "Some of these results are doubtful; see the notes after them.", "structure": {"cell": {"a": 13.061, "b": 3.981, "c": 9.323, "beta": 116.04}, "sites": [["Sr", "4i", 0.1712, 0, 0.6996], ["Cu", "4i", 0.4408, 0, 0.6991], ["U", "2a", 0, 0, 0], ["S", "2d", 0, 0.5, 0.5], ["S", "4i", 0.1551, 0, 0.3065], ["S", "4i", 0.3842, 0, 0.0729]], "relaxed_in": "r²SCAN", "starting_structure": "a calculated one from the Materials Project"}, "values": {"infrared_active_lines": 15, "strongest_line_cm-1": 197, "its_intensity_km_per_mol": 919, "total_intensity_km_per_mol": 2998, "highest_polar_longitudinal_frequency_cm-1": 346, "lines": [{"frequency_cm-1": 59, "symmetry": "Bu (⊥ b)", "relative_intensity": 10, "raman_active": false, "kinetic_energy": "Sr 60%, S 16%, U 16%"}, {"frequency_cm-1": 69, "symmetry": "Ag", "relative_intensity": null, "raman_active": true, "kinetic_energy": "Sr 66%, Cu 24%"}, {"frequency_cm-1": 75, "symmetry": "Au (∥ b)", "relative_intensity": 1, "raman_active": false, "kinetic_energy": "Sr 51%, U 31%, S 16%"}, {"frequency_cm-1": 80, "symmetry": "Bg", "relative_intensity": null, "raman_active": true, "kinetic_energy": "Cu 65%, Sr 22%"}, {"frequency_cm-1": 89, "symmetry": "Bu (⊥ b)", "relative_intensity": 3, "raman_active": false, "kinetic_energy": "U 42%, Cu 34%"}, {"frequency_cm-1": 93, "symmetry": "Au (∥ b)", "relative_intensity": 0, "raman_active": false, "kinetic_energy": "Cu 67%, U 20%"}, {"frequency_cm-1": 99, "symmetry": "Ag", "relative_intensity": null, "raman_active": true, "kinetic_energy": "Sr 48%, Cu 41%"}, {"frequency_cm-1": 108, "symmetry": "Bg", "relative_intensity": null, "raman_active": true, "kinetic_energy": "Sr 77%, Cu 22%"}, {"frequency_cm-1": 111, "symmetry": "Bu (⊥ b)", "relative_intensity": 16, "raman_active": false, "kinetic_energy": "Sr 55%, Cu 29%"}, {"frequency_cm-1": 124, "symmetry": "Ag", "relative_intensity": null, "raman_active": true, "kinetic_energy": "Sr 65%, Cu 33%"}, {"frequency_cm-1": 124, "symmetry": "Bu (⊥ b)", "relative_intensity": 0, "raman_active": false, "kinetic_energy": "Cu 57%, U 28%"}, {"frequency_cm-1": 159, "symmetry": "Ag", "relative_intensity": null, "raman_active": true, "kinetic_energy": "Cu 80%, Sr 17%"}, {"frequency_cm-1": 178, "symmetry": "Bg", "relative_intensity": null, "raman_active": true, "kinetic_energy": "S 99%"}, {"frequency_cm-1": 188, "symmetry": "Au (∥ b)", "relative_intensity": 11, "raman_active": false, "kinetic_energy": "S 85%"}, {"frequency_cm-1": 194, "symmetry": "Bu (⊥ b)", "relative_intensity": 25, "raman_active": false, "kinetic_energy": "S 78%"}, {"frequency_cm-1": 197, "symmetry": "Au (∥ b)", "relative_intensity": 100, "raman_active": false, "kinetic_energy": "S 79%"}, {"frequency_cm-1": 201, "symmetry": "Ag", "relative_intensity": null, "raman_active": true, "kinetic_energy": "S 84%", "motion": "stretches Cu–S"}, {"frequency_cm-1": 212, "symmetry": "Bu (⊥ b)", "relative_intensity": 71, "raman_active": false, "kinetic_energy": "S 76%, U 17%"}, {"frequency_cm-1": 235, "symmetry": "Ag", "relative_intensity": null, "raman_active": true, "kinetic_energy": "S 97%"}, {"frequency_cm-1": 237, "symmetry": "Bu (⊥ b)", "relative_intensity": 27, "raman_active": false, "kinetic_energy": "S 77%", "motion": "stretches Cu–S"}, {"frequency_cm-1": 248, "symmetry": "Bu (⊥ b)", "relative_intensity": 23, "raman_active": false, "kinetic_energy": "S 92%"}, {"frequency_cm-1": 250, "symmetry": "Bg", "relative_intensity": null, "raman_active": true, "kinetic_energy": "S 87%", "motion": "stretches Cu–S"}, {"frequency_cm-1": 251, "symmetry": "Au (∥ b)", "relative_intensity": 9, "raman_active": false, "kinetic_energy": "S 87%", "motion": "stretches Cu–S"}, {"frequency_cm-1": 264, "symmetry": "Ag", "relative_intensity": null, "raman_active": true, "kinetic_energy": "S 94%"}, {"frequency_cm-1": 271, "symmetry": "Bu (⊥ b)", "relative_intensity": 21, "raman_active": false, "kinetic_energy": "S 92%"}, {"frequency_cm-1": 305, "symmetry": "Ag", "relative_intensity": null, "raman_active": true, "kinetic_energy": "S 99%"}, {"frequency_cm-1": 340, "symmetry": "Bu (⊥ b)", "relative_intensity": 7, "raman_active": false, "kinetic_energy": "S 91%", "motion": "stretches Cu–S"}]}, "ground_state": {"method": "r²SCAN", "program": "dft", "energy_above_hull_meV_per_atom": 0, "magnetic_order": "ferromagnetic", "kind_of_order_is_decided_in_this_method": false}, "notes_on_the_results": {"notes": ["The Born charges, as means over directions and each element's atoms, are 2.76 for Sr, 0.55 for Cu, 3.99 for U and −2.12 for S. A line's dipole needn't follow from the mean Born charges, since their principal values run from 2.33 to 5.28 for U and from −3.10 to −1.29 for S.", "Spin–orbit coupling may invert the bands, and these values, which leave it out, could then be far off.", "The remaining notes are on the crystal's structure and ground state.", "The magnetic order is undecided, since the lowest states are too close to rank with confidence."]}, "run_times": {"this_property": ["r²SCAN finite-difference Γ-point phonons with their ground state (10 atoms, 200 k-points, spin-polarised): 13 min on 16 vCPUs (AMD EPYC).", "r²SCAN single point with Berry-phase polarisation, 21 runs (10 atoms, 10×10×10 k-mesh, spin-polarised): 4.3 to 15 min each on 16 vCPUs (AMD EPYC), summing to 3.2 h.", "HSE06 single point (10 atoms, 36 k-points, spin-polarised): 4.3 min on 16 vCPUs (AMD EPYC).", "HSE06 DFPT permittivity and Born charges with their ground state (10 atoms, 36 k-points, 128-point k-mesh for the field's response in a reduced basis, 360-point k-mesh for the sum of the electric susceptibility, 18-point k-mesh for the exact exchange in that response, spin-polarised): 94 min on 32 vCPUs (Intel Xeon).", "Together these used 107 vCPU-hours."]}}